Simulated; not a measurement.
{"formula": "CaCO3", "space_group": "R-3c", "property": "the electronic and static permittivities, Born charges and optical vibrations at Γ", "method": {"name": "the dielectric response, starting from the crystal as relaxed in BLYP", "program": "our DFT code", "run_in": "BLYP", "as_run": ["Our DFT code calculated the response to a field and the vibrations at Γ by perturbation theory in BLYP, for the relaxed crystal."], "by_quantity": ["birefringence: BLYP, of the electrons alone, at long wavelengths; in size", "refractive index: BLYP, of the electrons alone, at long wavelengths"], "in_general": "Perturbation theory gives the electronic permittivity and, except in most magnets, the Born charges. Where it can't take the ground state's functional, another stands in. Harmonic vibrations give the ions' part. Against measurements, r²SCAN's electronic permittivity was typically 5% off (HSE06's 2%), at worst 31% high or 66% low, and the top frequency 3%. Across 120 crystals, r²SCAN's static permittivity was typically 4% off below 20, and 21% above. Our DFT code gives the electrons' response and force constants. A repeat uses VASP. Our own scripts take slopes where runs give only forces or Berry phases, impose symmetry and sum rules, find the modes, and apply Gonze and Lee's formulas."}, "notes": ["Our DFT code calculated the response to a field and the vibrations at Γ by perturbation theory in BLYP, for the relaxed crystal."], "values": {"electronic_permittivity": 2.68, "static_permittivity": 8.1, "refractive_index": 1.637, "birefringence": 0.183, "lowest_optical_vibration_at_Γ_in_cm⁻¹": 121, "highest_vibration_at_Γ_without_the_longitudinal_shift_in_cm⁻¹": 1362, "highest_vibration_at_Γ_with_the_longitudinal_shift_in_cm⁻¹": 1475}, "structure": {"cell": {"a": 5.076, "c": 17.415}, "sites": [["Ca", "6b", 0, 0, 0], ["C", "6a", 0, 0, 0.25], ["O", "18e", 0.256, 0, 0.25]], "relaxed_in": "BLYP", "starting_structure": "a measured one from the Crystallography Open Database"}, "notes_on_the_results": {"notes": ["Electronic permittivity ε∞, with the ions held: 2.88 in the plane of a and b and 2.29 along c, with a mean of 2.68. Well below the gap and above the vibrations, the mean gives a refractive index of 1.637, and the birefringence is 0.183, with the lower index for a field along c.", "Born charges in e, as means over directions: Ca +2.48, C +2.23 (principal values +0.26, +3.21 and +3.21), O −1.57 (principal values −2.60, −1.32 and −0.78).", "Static permittivity, with the ions free and the cell held: 8.73 in the plane of a and b and 6.95 along c, with a mean of 8.14. Of the 5.46 that the ions add to the mean, 1.69 comes from the vibration at 260 cm⁻¹ (kinetic energy 52% O and 43% Ca), 1.08 from that at 124 cm⁻¹ (72% O and 27% Ca) and 0.83 from that at 121 cm⁻¹ (78% O and 20% Ca). The polar vibrations' mean frequency, weighted by what each adds and taken over inverse squares, is 174 cm⁻¹.", "Optical vibrations at Γ, without the longitudinal shift, run from 121 to 1362 cm⁻¹, and number 27. The lowest one's kinetic energy is 78% O and 20% Ca, and the highest one's 74% C and 26% O. With the field that a long polar wave brings, the highest frequency in any direction is 1475 cm⁻¹."]}, "run_times": {"this_calculation": ["Our DFT code, BLYP DFPT Γ-point phonons, permittivity and Born charges with their ground state (10 atoms, 108 k-points): 20 s on 16 vCPUs (AMD EPYC)."]}}